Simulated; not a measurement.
{"fragment": "Al(N(CH3)2)(dmap)", "formula": "AlC7H18N2O", "abbreviations": {"dmap": "1-dimethylamino-2-propoxide, C5H12NO"}, "face": "θ-CuAl₂(001)", "about": "Part of a network of reactions for the thermal atomic layer deposition of CuAl2 on itself. The slab was cut from the crystal at rev-vdW-DF2's lattice (a = 6.044, c = 4.870 Å), and is 7.1 Å thick, with its lowest 55% of atoms held and Al outermost. In rev-vdW-DF2 it had the lowest surface energy of 29 endings of 9 low-index faces that aren't polar, each in its smallest cell, at chemical potentials midway between those of the film's equilibria with its two neighbouring solids. In rev-vdW-DF2's tests of this slab with Cl, CO and an adatom, a finer k-mesh than the energies' moved an energy of adsorption by up to 0.07 eV (5.8%), a wider cell (where the site was the same) by 0.02 eV (1.8%), and more held layers by 0.10 eV (8.0%), where the percentages are of those energies' mean size. The film is taken to be this form of the crystal, though it may grow in another, or be amorphous.", "method": "Plane-wave PAW DFT. rev-vdW-DF2 made the structures and vibrations, from starts that learned potentials proposed, and r²SCAN+rVV10, optB88-vdW and RPBE are single points on those structures. optB88-vdW is close kin to rev-vdW-DF2, so their agreement shows little, and RPBE has no dispersion, so it binds large fragments too weakly. A star marks what is adsorbed. Each fragment is alone in its cell on a clean face, where a film that grows is crowded and rough. Energies are electronic, with no zero-point energy unless they say so. The slab is Al80Cu30, with its lowest 60 atoms held, in a cell of 1.83 nm² by 25 Å, with a dipole correction. Its k-mesh is 2×2 shifted for structures and 3×3 for energies, which are extrapolated from a Gaussian smearing of 0.2 eV. Each energy had a search for lower electronic states. rev-vdW-DF2's also tested for a magnet, and the other methods have spin only where it found one. Free molecules and solids were relaxed in rev-vdW-DF2 too, in cells and meshes of their own, and each method has one cutoff for them and the slab. Atoms count as bonded within 1.22 times the sum of their covalent radii plus 0.1 Å, and hollows of different stacking aren't told apart. Wavenumbers are with the slab held still, so by the reduced mass the stretch of a bond to one of its atoms is too low, by up to about half where that atom is much the lighter.", "search": "The learned potential PET-MAD relaxed 112 starts, which were made by docking it at random sites. It then tried 96 changes to the lowest. Another learned potential relaxed 144 more starts. DFT relaxed 4 of the proposed structures.", "known_errors": ["Against 9 binding energies of H, O and small molecules on Ru, Rh and Ir, derived from measurements, the mean absolute error was 0.33 eV (29% of the mean size) in rev-vdW-DF2, 0.49 (43%) in r²SCAN+rVV10, 0.33 (29%) in optB88-vdW and 0.29 (25%) in RPBE. In rev-vdW-DF2, all of them were too strong. RPBE's error is mostly that of NH₃ and two alkanes, which it binds too weakly or not at all. In rev-vdW-DF2, 7 differences between them of over 0.2 eV (0.61 on average) were 25% off, and 100% had the right sign. So rev-vdW-DF2 missed our pass mark (0.2 eV and 25%, with differences under 50% off and 85% right in sign). Trends between faces are barely tested. No measured case had a halogen, a precursor or a large ligand, or was on Mo or a compound.", "In all 26 whole reactions that were checked against tabulated enthalpies (of metal halides, carbonyls and RuO₄), all four methods put the way from the gaseous precursor to the film too far uphill, by a mean 1.6 to 1.9 eV a molecule (47% to 57% of the mean size). Their spread doesn't show this error, and how it's shared among the steps is unknown.", "A random 75 early fragments were searched again, about three times as hard and from another seed. In rev-vdW-DF2 that found a state over 0.1 eV lower (3% of a mean formation energy) in 6 of them, by at most 0.8 eV. The larger ones among them had had about 50 to 65 starts on PET-MAD, where later ones have 112."], "formation_energy_eV": {"reaction": "Al(solid) + 7 CH4(g) + H2O(g) + 2 NH3(g) → Al(N(CH3)2)(dmap)* + 9 H2(g)", "rev-vdW-DF2": 2.94, "r²SCAN+rVV10": 3.59, "optB88-vdW": 2.56, "RPBE": 6.4, "range": "3.84 eV, 99% of their mean size (1.03 eV without RPBE)", "signs": "agree"}, "in_rev-vdW-DF2": {"bonded": "Al to 4 Al and 1 Cu; O to 1 Al; N to 1 Al", "bonds_to_the_slab_Å": {"Al1–Al(s)": [2.61, 2.81, 3.03, 3.09], "Al1–Cu(s)": [2.71], "O8–Al(s)": [1.92], "N25–Al(s)": [2.09]}, "own_bonds_Å": {"C2–C6": 1.52, "Al1–O8": 1.89, "C6–O8": 1.44, "C6–C9": 1.53, "Al1–N12": 2.13, "C9–N12": 1.49, "N12–C13": 1.48, "N12–C17": 1.48, "Al1–N25": 1.99, "C21–N25": 1.48, "N25–C26": 1.48}, "bader_charge_e": -0.43, "bader_charges_e": {"Al1": 1.5, "C2": 0.02, "C6": 0.47, "O8": -1.43, "C9": 0.29, "N12": -1.11, "C13": 0.27, "C17": 0.3, "C21": 0.28, "N25": -1.47, "C26": 0.3}, "work_function_eV": {"clean": 4.06, "with_it": 2.81}, "d_band_centre_of_the_bonded_atoms_when_clean_eV": -3.81, "largest_move_of_a_slab_atom_Å": 0.47, "poses_and_their_eV_above_it_on_the_structures_mesh": [["Al to 4 Al and 1 Cu; O to 1 Al; N to 1 Al", 0.0], ["Al to 4 Al and 1 Cu; O to 1 Al; N to 1 Al", 0.02], ["Al to 3 Al; O to 1 Al; N to 1 Al", 0.03]], "structure_Å": "Al1 0.00 0.00 1.85; C2 3.02 -2.25 3.55; H3 3.49 -1.29 3.82; H4 3.08 -2.92 4.42; H5 3.59 -2.70 2.73; C6 1.57 -2.05 3.14; H7 1.15 -3.04 2.86; O8 1.46 -1.19 1.99; C9 0.75 -1.40 4.25; H10 0.57 -2.11 5.08; H11 1.29 -0.53 4.64; N12 -0.55 -0.91 3.70; C13 -1.48 -2.04 3.49; H14 -1.04 -2.78 2.81; H15 -1.70 -2.52 4.46; H16 -2.41 -1.67 3.03; C17 -1.18 0.07 4.61; H18 -0.48 0.88 4.82; H19 -1.47 -0.42 5.56; H20 -2.07 0.48 4.12; C21 0.34 2.79 2.86; H22 0.85 3.73 2.58; H23 0.31 2.74 3.96; H24 -0.69 2.83 2.48; N25 1.05 1.62 2.30; C26 2.32 1.51 3.06; H27 2.92 2.43 2.95; H28 2.12 1.37 4.14; H29 2.92 0.67 2.69; Cu(s) 0.18 -0.17 -0.86; Al(s) -1.88 1.03 0.35; Al(s) 1.51 1.76 0.27; Al(s) -1.40 -1.98 -0.07; Al(s) 1.91 -1.67 0.19"}, "run_times": ["a search for a fragment's poses with the learned potential PET-MAD (139 atoms): 784 s on 16 vCPUs (AMD EPYC).", "relaxations with a learned potential, and not DFT (139 atoms): 25 s on one shared H100.", "rev-vdW-DF2 relaxation of a slab, 5 runs (110 to 139 atoms): 31 to 293 s each on 16 vCPUs (AMD EPYC, Intel Xeon).", "rev-vdW-DF2 single point on a slab, with a search for lower electronic states, 3 runs (110 to 139 atoms): 31 to 257 s each on 16 vCPUs (AMD EPYC).", "r²SCAN+rVV10 single point on a slab, with a search for lower electronic states, 2 runs (110 to 139 atoms): 165 to 227 s each on 16 vCPUs (AMD EPYC).", "optB88-vdW single point on a slab, with a search for lower electronic states, 2 runs (110 to 139 atoms): 66 to 132 s each on 16 vCPUs (AMD EPYC, Intel Xeon).", "RPBE single point on a slab, with a search for lower electronic states, 2 runs (110 to 139 atoms): 41 to 90 s each on 16 vCPUs (AMD EPYC, Intel Xeon).", "rev-vdW-DF2 force constants of an adsorbate by finite differences in the DFT code, 5 runs (139 atoms): 828 to 1,831 s each on 16 vCPUs (AMD EPYC, Intel Xeon)."]}